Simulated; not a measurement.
{"formula": "Sr2NiZn6", "space_group": "P-3m1", "property": "optical response and colour of a metal", "method": {"name": "r²SCAN", "program": "dft", "known_error": "In our tests on 21 metals, its reflectance near 633 nm missed the measured one by 4 percentage points in the median, but by 19 to 28 in copper, TiN and AuAl₂, and in an earlier test by 38 in VN."}, "notes": ["The spectrum is that of independent particles, without local fields or spin–orbit coupling. The free electrons' damping isn't calculated, but taken as 0.1 eV. The transitions between bands are smeared by 0.1 eV, and their lifetimes, which would smooth peaks and dips, are left out.", "A reflectance is a flat surface's at normal incidence, and the colour is that of its mirror reflection in daylight. They and ε are means over polarisations. The film is free-standing and has that mean ε, and the sunlight is AM1.5G. The sphere is far smaller than the wavelength, and a value for a range is a mean over photon energy.", "The lowest plasmon is taken as the first energy at which ε₁ rises through zero with an ε₂ under 2, or under 5 if that zero is sharp. The strongest peak of energy loss can lie far higher. Over 8 eV ε₁ often grazes zero, so the plasmon can be many eV wide, and another zero could have counted. Its energy hasn't been tested against measurement."], "structure": {"cell": {"a": 5.94, "c": 5.777}, "sites": [["Sr", "2d", "1/3", "2/3", 0.1582], ["Ni", "1a", 0, 0, 0], ["Zn", "6i", 0.1628, 0.8372, 0.6745]], "relaxed_in": "r²SCAN", "starting_structure": "a calculated one from the Alexandria database"}, "values": {"unscreened_plasma_energy_of_free_electrons_eV": 4.52, "least_unscreened_plasma_energy_over_polarisations_eV": 4.31, "polarisation_of_plasmon_and_onset": "none, as they are those of the mean ε", "lowest_plasmon_eV": 11.13, "interband_onset_eV": null, "reflectance_percent": {"450 nm": 67, "550 nm": 67, "633 nm": 71, "650 nm": 71}, "permittivity_at_633_nm": {"ε1": -14, "ε2": 16}, "interband_ε2": {"0.5 eV": 106, "0.75 eV": 61, "1 eV": 41, "1.25 eV": 30, "1.5 eV": 24, "2 eV": 15, "3 eV": 8.1, "5 eV": 3.7}, "plasmonic_quality_−ε1/ε2_at_633_nm": 0.85, "colour_CIELAB": {"L*": 86, "a*": 2, "b*": 1, "C*": 2}, "sunlight_absorbed_by_an_opaque_piece_percent": 28, "daylight_through_a_10_nm_film_percent": 26, "width_of_hyperbolic_range_eV": 0.0, "absorption_of_a_small_sphere_in_water_um2_per_um3": {"400 to 700 nm": 17, "700 to 1350 nm": 4.0}, "mean_interband_ε2_from_800_to_2500_nm": 47}, "ground_state": {"method": "r²SCAN", "program": "dft", "energy_above_hull_meV_per_atom": 116, "magnetic_order": "none"}, "notes_on_the_results": {"notes": ["The free electrons' plasma energy is 4.52 eV (4.6 across c and 4.3 along c). With the transitions between bands, the lowest plasmon lies at 11.13 eV, where the mean ε₁ rises through zero and ε₂, with the free electrons' part, is 0.65.", "The mean ε₂ of the transitions between bands is already over 1 at 0.3 eV, the lowest energy that is looked at, so no onset is given. A clear window, in which it stays under 1 just above the plasmon, is looked for only where the plasmon lies under 5 eV.", "At 633 nm, by axis, ε is −11 + 18i across c and −19 + 13i along c. Depending on the polarisation, it reflects 66% across c and 79% along c, a contrast of 13 points.", "The absorption of a small sphere of it in water has no strong, clear peak between 0.5 and 5 eV, but rises to 135 μm² per μm³ by 5 eV. The sphere's plasmon needs ε₁ near −3.5 and a small ε₂."]}, "run_times": {"this_property": ["r²SCAN single point with independent-particle optics (9 atoms, 486 k-points, 125 bands, k·p interpolation between the k-points): 83 s on 4 vCPUs (Intel Xeon)."]}}